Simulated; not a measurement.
{"formula": "K2Te2", "space_group": "P-62m", "property": "effective masses", "method": {"name": "r²SCAN+rVV10 without spin–orbit coupling or phonons, as the bare bands' conductivity masses, averaged over each edge's carriers at 300 K", "program": "The DFT code and BoltzTraP2 26.3.1", "known_error": "In our tests against HSE06 with spin–orbit coupling, r²SCAN's mean masses were 8% off for the electrons of 12 semiconductors and 13% off for the holes of nine, which were mostly too light."}, "notes": ["A carrier's mass is the harmonic mean over directions.", "The distance to the next band is the least at one k-point, among the states within 0.1 eV of the edge.", "Spin–orbit coupling on its heavy atoms can change the masses markedly.", "Spin–orbit coupling splits a degenerate valence top, and can make the holes' density-of-states mass lighter.", "The remaining notes are on the crystal's structure and ground state.", "A real form can lie above another if it is made at high pressure or temperature. DFT can also misrank two forms, as r²SCAN puts rutile above anatase, and hcp Co above bcc.", "With spin–orbit coupling a gap in r²SCAN+rVV10 is usually too narrow, so it needn't be nearer the real one than the gap without."], "caution": "The crystal's structure or ground state is in some doubt; see the notes after the results.", "structure": {"cell": {"a": 9.464, "c": 6.473}, "sites": [["K", "3f", 0.3198, 0, 0], ["K", "3g", 0.6536, 0, 0.5], ["Te", "2e", 0, 0, 0.284], ["Te", "4h", "1/3", "2/3", 0.2172]], "relaxed_in": "r²SCAN+rVV10", "starting_structure": "a calculated one from the Materials Project"}, "values": {"electron_mass_mₑ": 0.25, "electron_masses_by_direction_mₑ": {"in the ab plane": 6.6, "along c": 0.086}, "electron_density_of_states_mass_mₑ": 1.2, "effective_density_of_conduction_states_at_300_K_per_cm3": 3.3e+19, "conduction_bottom_at": "A", "distance_to_the_next_conduction_band_eV": 0.02, "hole_mass_mₑ": 1.2, "hole_masses_by_direction_mₑ": {"in the ab plane": 2.1, "along c": 0.63}, "hole_density_of_states_mass_mₑ": 2.1, "effective_density_of_valence_states_at_300_K_per_cm3": 7.6e+19, "valence_top_at": "Γ", "distance_to_the_next_valence_band_eV": 0.0}, "ground_state": {"method": "r²SCAN+rVV10", "program": "dft", "energy_above_hull_meV_per_atom": 22, "magnetic_order": "none"}, "notes_on_the_results": {"notes": ["Two bands meet at the valence top, to within 5 meV.", "The remaining notes are on the crystal's structure and ground state.", "The crystal lies 22 meV per atom above another structure of this formula, one built by analogy with a form of RbTe, in space group Pbam.", "In r²SCAN+rVV10, a gap as narrow as this crystal's is often half the real one, or less."]}, "run_times": {"this_property": ["r²SCAN+rVV10 single point with band energies, 6 runs (12 atoms, 80 k-points): from 10 s (bands at 20 k-points) to 46 s (bands at 320 k-points) on 16 vCPUs, summing to 3.0 min.", "BoltzTraP2, band interpolation and Boltzmann transport (12 atoms, 9 bands, 575 irreducible k-points): 12 s on 4 vCPUs (AMD EPYC).", "Together these used 48 vCPU-minutes."]}}